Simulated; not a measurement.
{"formula": "YBiSiO5", "space_group": "Pbca", "property": "relaxed structure and formation energy", "method": {"name": "r²SCAN", "program": "dft", "known_error": "On oxides and halides in our tests, it missed measured formation enthalpies by 0.07 eV per atom and volumes by 1% on average. Its competing phases and elements may have used any of our builds. Put on one zero, their energies agreed within 0.13 meV per atom in nine of ten, but about one magnetic run in fifty ended in another state."}, "notes": ["A learned potential took the relaxation's first steps, and DFT finished it. No distortion of lower symmetry was looked for, except any that an order of spins or orbitals brings, so the crystal may be unstable against one.", "The values with spin–orbit coupling rest on a further run, with no atom moved. All the others leave it out. In our tests on four compounds of Pb, formation energies lay 0.12 eV per atom below measured enthalpies on average without the coupling, and 0.03 below with it.", "The hull is built from a list of measured and predicted phases of these elements, in the same method. Most of those were relaxed by a learned potential and then loosely by DFT, which in a few left the potential's cell as it was.", "In our tests the cohesive energies of 22 transition metals missed by 0.4 eV per atom on average, and a compound carries its elements' errors in proportion.", "Without spin–orbit coupling, which lowers free atoms of Tl, Pb, Bi and Po, the cohesive energy is too high.", "A label such as O1 counts that element's sites, in the structure's order.", "Our list of phases has no other structure of this formula, so none was compared.", "With spin–orbit coupling a gap in r²SCAN is usually too narrow, so it needn't be nearer the real one than the gap without."], "caution": "Some of these results are doubtful; see the notes after them.", "structure": {"cell": {"a": 5.253, "b": 14.892, "c": 10.925}, "sites": [["Y", "8c", 0.0097, 0.0505, 0.1411], ["Bi", "8c", 0.0426, 0.7399, 0.1455], ["Si", "8c", 0.009, 0.0986, 0.5942], ["O", "8c", 0.0538, 0.1949, 0.6667], ["O", "8c", 0.1226, 0.5246, 0.817], ["O", "8c", 0.1806, 0.6229, 0.0208], ["O", "8c", 0.2092, 0.5685, 0.5436], ["O", "8c", 0.247, 0.1513, 0.2631]], "relaxed_in": "r²SCAN", "before_relaxation": {"source": "a guess, made by putting other elements into another crystal's structure, and relaxing or resizing it with learned potentials", "space_group": "Pbca", "cell": {"a": 5.256, "b": 14.907, "c": 10.92}, "sites": [["Y", "8c", 0.0081, 0.0513, 0.1407], ["Bi", "8c", 0.0415, 0.7406, 0.1451], ["Si", "8c", 0.0098, 0.0984, 0.5947], ["O", "8c", 0.0551, 0.1947, 0.6669], ["O", "8c", 0.1229, 0.5247, 0.8163], ["O", "8c", 0.179, 0.6229, 0.0206], ["O", "8c", 0.2084, 0.5678, 0.5444], ["O", "8c", 0.2467, 0.1516, 0.2624]]}}, "values": {"formation_energy_eV_per_atom": -2.844, "energy_above_hull_meV_per_atom": 0, "cohesive_energy_eV_per_atom": 6.0, "band_gap_eV": 4.45, "gap_is_direct": false, "least_direct_gap_eV": 4.47, "density_g_per_cm3": 6.31, "volume_Å3_per_atom": 13.35, "magnetic_order": "none", "formation_energy_with_spin_orbit_eV_per_atom": -2.786, "band_gap_with_spin_orbit_eV": 4.04, "least_direct_gap_with_spin_orbit_eV": 4.09, "dimensions_of_bonding": 3, "is_polar": false, "nearest_neighbours_Å": {"Si–O": 1.62, "Bi–O": 2.15, "Y–O": 2.29}, "neighbours": {"Y": "7 O at 2.29 to 2.37 Å", "Bi": "5 O at 2.15 to 2.34 Å", "Si": "4 O (1 at 1.62, 2 at 1.64 and 1 at 1.66 Å) [SiO₄ tetrahedron, angles 105 to 114°]", "O1": "1 Si at 1.66 Å and 2 Bi at 2.33 and 2.34 Å", "O2 and O4": "1 Si at 1.62 to 1.64 Å and 2 Y at 2.30 to 2.37 Å", "O3": "1 Si at 1.64 Å, 1 Bi at 2.33 Å and 1 Y at 2.35 Å", "O5": "2 Bi at 2.15 and 2.25 Å and 2 Y at 2.29 and 2.36 Å"}, "shortest_distances_of_other_pairs_Å": {"Bi–Si": 3.37, "Y–Si": 3.4, "Y–Y": 3.43, "Bi–Bi": 3.48, "Si–Si": 3.59, "Y–Bi": 3.67}, "lowest_mixture_of_other_formulas": [{"formula": "Y2SiO5", "space_group": "C2/c", "share_of_atoms": 0.5, "formation_energy_eV_per_atom": -3.656, "structure_is_from": "the Materials Project"}, {"formula": "Bi4Si3O12", "space_group": "I-43d", "share_of_atoms": 0.371, "formation_energy_eV_per_atom": -2.179, "structure_is_from": "the Materials Project"}, {"formula": "Bi12SiO20", "space_group": "I23", "share_of_atoms": 0.129, "formation_energy_eV_per_atom": -1.469, "structure_is_from": "the Materials Project"}], "energy_above_that_mixture_meV_per_atom": -18}, "notes_on_the_results": {"notes": ["Through its 7 O, Y shares edges with 3 Y and 2 Bi, and corners with 1 Bi and 5 Si. Through its 5 O, Bi shares edges with 2 Y and 2 Bi, and corners with 1 Y and 3 Si. Through its 4 O, Si shares corners with 5 Y and 3 Bi.", "The formation energy is relative to hcp Y (ferromagnetic in r²SCAN, unlike the real metal; the moments lower that metal by about 40 meV per Y atom), rhombohedral Bi, diamond Si and O₂ molecules.", "The relaxed crystal is itself among the listed phases, one built by analogy with a form of YBiGeO₅.", "No moments survive from a start with parallel spins.", "The band gap is indirect, from a point near k = (0.35, 0, 0) to the zone-boundary point k = (0.5, 0, 0). At their nearest, the two edges' k-points lie 0.19 Å⁻¹ apart. The least direct gap lies at a point near k = (0.44, 0, 0). Here k is in the reciprocal axes of the conventional cell.", "Its band edges weren't searched for again with spin–orbit coupling, so its gap with that may be too wide.", "Without spin–orbit coupling, a wide gap in r²SCAN of an oxide of Bi is typically within about 10% of the measured edge of absorption."]}, "run_times": {"relaxation_and_ground_state": ["The learned potential PET-MAD, first guess at the structure, which DFT may not use (64 atoms): 18 s on 4 vCPUs (AMD EPYC).", "r²SCAN single point, 2 runs (64 atoms): 22 s (48 k-points) and 23 s (16 k-points, spin-polarised) on 16 vCPUs (AMD EPYC).", "r²SCAN single point (64 atoms, 8 k-points): 26 s on 4 vCPUs (AMD EPYC).", "r²SCAN relaxation (64 atoms, 16 k-points, 5 steps): 27 s on 16 vCPUs (AMD EPYC).", "r²SCAN single point with band energies, 3 runs (64 atoms, 16 k-points): from 15 s (bands at 7 k-points) to 38 s (bands at 37 k-points) on 16 vCPUs (AMD EPYC), summing to 69 s.", "r²SCAN+SOC single point with band energies (64 atoms, 8 k-points, bands at 14 k-points): 81 s on 16 vCPUs (AMD EPYC).", "Together these used 62 vCPU-minutes."]}}